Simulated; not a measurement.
{"formula": "SrTiO3", "space_group": "P4mm", "property": "Bader charges", "method": {"name": "r²SCAN, with Bader's analysis of the density", "program": "our DFT code", "known_error": "In our tests on over 100 crystals, our DFT code's and VASP's mean charges of an element differed by 0.01 e in the median, and by about 0.3 e at most, in perchlorates, where our DFT code's match a calculation with all the electrons."}, "notes": ["A Bader charge is not an oxidation state: in a salt it's usually smaller, and in an alloy it also counts how the atoms share the space.", "Our own script averages the atoms' charges, and gives any maximum of the density on a bond between two like atoms of a non-metal or metalloid to those atoms.", "The remaining notes are on the crystal's structure and ground state.", "The gap in r²SCAN is typically 20 to 30% too narrow, by our tests."], "structure": {"cell": {"a": 3.904, "c": 3.922}, "sites": [["Sr", "1a", 0, 0, 0], ["Ti", "1b", 0.5, 0.5, 0.4965], ["O", "1b", 0.5, 0.5, 0.0161], ["O", "2c", 0.5, 0, 0.516]], "relaxed_in": "r²SCAN", "starting_structure": "a calculated one from the Open Quantum Materials Database"}, "values": {"mean_charges_e": {"Sr": 1.63, "Ti": 2.33, "O": -1.32}, "mean_basin_volumes_Å3": {"Sr": 15.5, "Ti": 6.7, "O": 12.5}}, "ground_state": {"method": "r²SCAN", "program": "our DFT code", "energy_above_hull_meV_per_atom": 0, "magnetic_order": "none"}, "run_times": {"this_property": ["Our DFT code, r²SCAN single point with Bader charges (5 atoms, 588 k-points): 6 s on 4 vCPUs (AMD EPYC)."]}}